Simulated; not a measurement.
{"formula": "BaNiSn3", "space_group": "I4mm", "property": "surface energy and work function", "of": {"face": "(0 0 1)", "terminations": ["Ba, with Sn at 0.81 Å beneath it as cut", "Ni, with 2 Sn at 0.99 Å beneath it as cut"]}, "method": {"name": "r²SCAN on a slab", "program": "dft", "known_error": "In our r²SCAN tests, work functions were 0.2 eV too low on average and up to 0.7 (37 faces of 16 crystals), and five elements' mean surface energies within 21% of measurement; compounds' are untested."}, "notes": ["The slab has no spin, so any moment that Ni would take up at the face is left out.", "The surface stress is rough: in our test on one face of a metal, it went from 0.8 to 1.9 N/m with the mesh and the thickness.", "The cut breaks 17.1 Ba–Ni (3.83 Å), 17.1 Ba–Sn (3.65 Å) and 4.3 Ni–Sn (2.55 Å) bonds per nm², for the two new faces together.", "The slab's two sides differ, so its energy and stress are their means, and any pair of numbers is in the order of the terminations.", "The slab is bare and stoichiometric. A learned potential (PET-OMat) chose its cut and starting positions, from which r²SCAN relaxed it, with its middle held. A reconstruction may have been missed, and no other thickness was tried.", "The values leave out spin–orbit coupling."], "values": {"mean_surface_energy_J_per_m2": 0.75, "work_function_eV": [2.08, 4.6], "mean_tensile_surface_stress_averaged_over_directions_N_per_m": -0.2, "outer_atoms_move_out_from_slab_middle_A": [{"Ba": -0.11}, {"Ni": -0.32}]}, "structure": {"cell": {"a": 4.833, "c": 10.971}, "sites": [["Ba", "2a", 0, 0, 0], ["Ni", "2a", 0, 0, 0.3417], ["Sn", "2a", 0, 0, 0.5739], ["Sn", "4b", 0, 0.5, 0.2512]], "relaxed_in": "r²SCAN", "starting_structure": "a calculated one from the Materials Project", "slab": {"atoms": 15, "thickness_A": 16.5, "surface_cell": {"a": 4.83, "b": 4.83, "gamma": 90.0}}}, "ground_state": {"method": "r²SCAN", "program": "dft", "energy_above_hull_meV_per_atom": 10, "magnetic_order": "none"}, "notes_on_the_results": {"notes": ["Another cut of this face gives 0.84 J/m², as the mean of its two sides."]}, "run_times": {"this_property": ["The learned potential PET-OMat, first guess at the structure, which DFT may not use (5 atoms): 9 s on 4 vCPUs (AMD EPYC).", "The learned potential PET-OMat, screening and relaxations of candidate slabs, 4 runs (at most 112 atoms): from 19 s (1 face) to 2.8 min (12 faces) on 16 vCPUs, summing to 4.4 min.", "r²SCAN relaxation in a fixed cell, 5 runs (cell with vacuum): from 16 s (15 atoms, 64 k-points, 5 steps) to 2.2 min (40 atoms, 24 k-points, 5 steps) on 16 vCPUs (AMD EPYC), summing to 5.4 min.", "r²SCAN single point, 8 runs: from 20 s (15 atoms, 144 k-points, cell with vacuum) to 2.3 min (40 atoms, 54 k-points, cell with vacuum) on 16 vCPUs (AMD EPYC), summing to 7.6 min.", "r²SCAN single point, 2 runs (5 atoms): 32 s (12×12×12 k-mesh) and 99 s (2,160 k-points) on 4 vCPUs (AMD EPYC).", "Together these used 4.8 vCPU-hours.", "These runs were for 5 cuts of its faces together."]}}